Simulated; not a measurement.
{"formula": "RuAsP", "space_group": "Pmn2_1", "property": "refractive index and optical absorption", "method": {"name": "r²SCAN by independent particles, moved to HSE06's gap, without excitons, local fields, phonons or spin–orbit coupling", "program": "dft", "known_error": "In our tests on 54 crystals with direct gaps over 1.2 eV, it missed the refractive index measured below the gap by 3% on average, while Abbe numbers were about a quarter too high, and absorption near the edge was often only half the measured."}, "notes": ["The onsets share the error of HSE06's gap. In our tests on 13 compounds of Ru, Rh or Os without moments, to which it gave under 2.3 eV, HSE06's gap was always wider than the measured one, by 0.35 eV on average.", "Coordinates of k are in the reciprocal axes of the conventional cell."], "caution": "The crystal's structure or ground state is in some doubt; see the notes after the results.", "values": {"refractive_index_at_long_wavelengths": 4.07, "electronic_permittivity": 16.6, "refractive_index_at_589_nm": 4.96, "refractive_index_at_589_nm_by_polarisation": {"along a": 4.53, "along b": 5.35, "along c": 5.02}, "birefringence_at_long_wavelengths": 0.461, "birefringence_at_589_nm": 0.817, "abbe_number": null, "onset_of_direct_absorption_at_1_per_μm_eV": 1.55, "onset_above_band_gap_eV": 0.55, "onset_of_direct_absorption_at_10_per_μm_eV": 1.95, "direct_absorption_at_589_nm_per_μm": 20, "efficiency_of_an_ideal_solar_cell_0.5_μm_thick_by_direct_absorption_percent": 17.2}, "structure": {"cell": {"a": 2.946, "b": 6.063, "c": 5.273}, "sites": [["Ru", "2a", 0, 0.236, 0], ["As", "2a", 0, 0.6229, 0.1542], ["P", "2a", 0, 0.8838, 0.8204]], "relaxed_in": "r²SCAN", "starting_structure": "a calculated one from the Open Quantum Materials Database"}, "ground_state": {"method": "r²SCAN", "program": "dft", "energy_above_hull_meV_per_atom": 6, "magnetic_order": "none"}, "notes_on_the_results": {"notes": ["Every transition is moved up by 0.54 eV, which makes the least direct gap 1.52 eV, as in HSE06. The band gap in HSE06 is 1.00 eV, and without phonons nothing is absorbed between the two.", "The transition across r²SCAN's least direct gap, at a point near k = (0.25, 0.3, 0), is weak: its Kane energy 2|p|²/m is 0.16 eV, as a mean over polarisations (0.04 along a, 0.40 along b and 0.02 along c). The first transition at that point whose mean Kane energy is 1 eV or more lies 1.67 eV higher.", "Some polarisation reaches 1 per μm at 1.52 eV, and at 1.75 eV all of them do, a spread of 0.23 eV. By axis, it is first reached at 1.75 eV along a, 1.52 eV along b and 1.67 eV along c.", "Up to 9 eV, the mean ε₂, smoothed by 0.1 eV, has a peak of 28 at 4.5 eV.", "Light of 589 nm lies above the direct gap, so the index there is the real part of a complex one, which we haven't tested and which can change fast with the wavelength. The mean index doesn't rise from 656 nm to 486, where it is 4.98 and 4.59, so it has no Abbe number.", "Sunlight (AM1.5G) offers 48.5 mA/cm² above the band gap of 1.00 eV, of which a film 500 nm thick on a mirror, with no reflection at its front, absorbs 27.0 by direct transitions. With only the radiative loss of a perfect absorber with that gap, a film's efficiency would be 17.2%. With so indirect a gap a real film also absorbs with a phonon's help, as silicon does, and could be far more efficient.", "The remaining notes are on the crystal's structure and ground state.", "In r²SCAN, a gap as narrow as this crystal's is often half the real one, or less."]}, "run_times": {"this_property": ["HSE06 single point with band energies (6 atoms, 225 k-points, bands at 9 k-points): 25 s on 16 vCPUs (AMD EPYC).", "r²SCAN single point with independent-particle optics, 2 runs (6 atoms, 360 k-points): 16 s (1 k-point for the optics, 19 empty bands) and 2.0 min (31 empty bands, k·p interpolation between the k-points) on 4 vCPUs (AMD EPYC).", "Together these used 16 vCPU-minutes."]}}